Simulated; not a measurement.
{"formula": "MnWO4", "space_group": "P2/c", "property": "the band gap in LAK, TASK, mTASK or HLE17, semilocal stand-ins for a hybrid", "method": {"name": "a meta-GGA made for gaps, starting from the crystal as relaxed in r²SCAN+U (U = 1.7 eV on Mn and 3 eV on W)", "program": "VASP 6.6.1", "settings": {"functional": "LAK"}, "run_in": "LAK", "in_general": "Each meta-GGA is self-consistent on the ground state's structure and magnetic order, without spin–orbit coupling. Against measured gaps, our mean signed errors for s–p semiconductors and for insulators over 4.5 eV were: TASK +0.1 and −0.5 eV, mTASK +0.4 and +0.5, LAK −0.2 and −2.4, HLE17 −0.3 and −1.7, and r²SCAN −0.6 and −2.5. All were low for oxides with empty d shells, and TASK averaged −0.7 in oxides and fluorides. VASP gives the levels, and our own scripts find the band edges. Any check in GPAW calls Libxc through a wrapper of our own for LAK and HLE17, and makes some of its PAW files afresh."}, "structure": {"cell": {"a": 4.824, "b": 5.771, "c": 5, "beta": 91.1}, "sites": [["Mn", "2e", 0, 0.1816, 0.25], ["W", "2f", 0.5, 0.6799, 0.25], ["O", "4g", 0.2483, 0.1263, 0.6048], ["O", "4g", 0.2898, 0.3969, 0.0578]], "relaxed_in": "r²SCAN+U (U = 1.7 eV on Mn and 3 eV on W)", "starting_structure": "a measured one from the Crystallography Open Database"}, "values": {"band_gap_in_LAK_in_eV": 2.21, "excess_of_the_least_direct_gap_over_the_band_gap_in_LAK_in_eV": 0.07}, "notes_on_the_results": {"notes": ["Band gap in LAK, by VASP, on the structure and in the magnetic order that r²SCAN+U gave: 2.21 eV, indirect. The least direct gap is 2.28 eV. That is in the zone of the magnetic cell, which is twice as large as the crystal's primitive cell and folds its bands.", "Band gap in r²SCAN+U itself, by our DFT code in the ground state: 2.58 eV, indirect.", "Moments within atomic spheres in LAK: Mn 4.15 μB (r²SCAN+U has 4.18)."]}, "run_times": {"this_calculation": ["VASP, LAK ground state and band-edge search, including its r²SCAN start (24 atoms, 36 k-points, spin-polarised): 64 min on 16 vCPUs (AMD EPYC)."]}}